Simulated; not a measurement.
{"formula": "Ba2Mg12Pt7", "space_group": "P-6", "property": "electric field gradients and quadrupole couplings", "method": {"name": "r²SCAN", "program": "dft", "known_error": "In our tests on 74 crystals, 83 quadrupole couplings of various elements lay typically 10% from the measured ones, and within 25% four times in five, though small ones can be far off."}, "notes": ["Spin–orbit coupling is left out, which can move the gradients at and beside Pt. In our tests it moved some heavy elements' by next to nothing, and Bi's in Bi₂Se₃ by over half."], "caution": "Some of these results are doubtful; see the notes after them.", "structure": {"cell": {"a": 10.873, "c": 4.221}, "sites": [["Ba", "1a", 0, 0, 0], ["Ba", "1d", "1/3", "2/3", 0.5], ["Mg", "3j", 0.099, 0.3863, 0], ["Mg", "3j", 0.3925, 0.2112, 0], ["Mg", "3k", 0.0516, 0.7609, 0.5], ["Mg", "3k", 0.5477, 0.1211, 0.5], ["Pt", "1e", "2/3", "1/3", 0], ["Pt", "3j", 0.0664, 0.6183, 0], ["Pt", "3k", 0.2633, 0.0449, 0.5]], "relaxed_in": "r²SCAN", "starting_structure": "a calculated one from the Alexandria database"}, "values": {"sites": null}, "ground_state": {"method": "r²SCAN", "program": "dft", "energy_above_hull_meV_per_atom": 2, "magnetic_order": "none"}, "notes_on_the_results": {"notes": ["The gradients are for atoms at rest. Vzz is the tensor's principal value of largest size, in 10²¹ V/m², and η its asymmetry. A site's number counts its element's sites in the structure's order. None is given as a value, since a gradient at Pt didn't settle.", "The gradient at Pt1 didn't settle, since its Vzz of about −1.38 changes by 0.42 on a coarser mesh of k-points.", "At Pt2, Vzz = −8.78 at right angles to c and η = 0.68. A coarser mesh of k-points changes it by 5%.", "At Pt3, Vzz = −11.9 at right angles to c and η = 0.96.", "By Löwdin's projections, Pt2's d orbitals hold 9.49 electrons, and dxy + dx²−y² − (dxz + dyz)/2 − dz² is 0.00, with z along the axis of Vzz; Pt3's d orbitals hold 9.50 electrons, and dxy + dx²−y² − (dxz + dyz)/2 − dz² is 0.00, with z along the axis of Vzz. These counts move charge from anions to cations, so they compare only between sites with like neighbours, and to about 0.03 electron. A positive imbalance makes Vzz more positive, but uneven p orbitals, which aren't counted, often outweigh it.", "Vzz at other sites: Ba1 +2.42, Ba2 −1.00, Mg1 +0.42 (with η = 0.97, so of unsure sign), Mg2 −0.91, Mg3 +0.29, Mg4 +0.64.", "At another element's site that isn't called unsure, a coarser mesh of k-points may change the gradient by up to a quarter, or by 0.04 × 10²¹ V/m² where it is small."]}, "run_times": {"this_property": ["r²SCAN single point with electric field gradients, 2 runs (21 atoms, 800 eV cutoff): 58 s (300 k-points) and 1.9 min (540 k-points) on 16 vCPUs (AMD EPYC).", "r²SCAN single point (21 atoms, 300 k-points): 30 s on 16 vCPUs (AMD EPYC).", "Together these used 55 vCPU-minutes."]}}